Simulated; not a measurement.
{"material": "amorphous SiO₂/largely crystalline HfO₂ with an oxide layer of 75% Mg and 25% La", "family": "dipole layers between amorphous silica and largely crystalline hafnia", "design": {"dopant": "La", "codopant": "Mg", "share": 75}, "added_cations_1e14_per_cm2": {"La": 1.81, "Mg": 5.44}, "method": "Learned potentials made this structure. NEP89 quenched the two films, and PET-MAD relaxed them, and then, with every mass set to 25 u, melted the middle of the stack at 5000 K, held it at 3200 K for 4.5 ps, cooled it to 1400 K in 9 ps and then to 100 K, and relaxed it. r²SCAN at 500 eV (PAW, Γ point, dipole correction) then relaxed it for up to 12 steps, towards 0.12 eV/Å. Atoms tagged 0 stayed where the potentials put them, and those tagged 2 moved as one body. The undoped stacks' and crystalline oxides' values were calculated beforehand in the DFT code, with the same PAW files. A threshold shift is the vacuum step of a blank, which is the same stack with a layer of HfO₂, less this stack's.", "check_against_measurements": "This method missed its check: for six elements, differences between mean shifts were 0.32 V off, where 0.25 was allowed and predicting no change gives 0.44. That supports a large change's direction, and not its size. The other quantities are unchecked.", "limits": "There is no silicon channel, gate metal or fixed charge, and the layer was put at the interface by hand. The potentials have no explicit long-range electrostatics. PET-MAD's energies favour large dipoles more than r²SCAN's do, so it probably exaggerates differences between layers. The slab's free faces can set its gap. The melt's height is fixed by an assumed volume for each oxide, which the added thickness mostly repeats.", "note": "This is one small glass. Its step scatters from glass to glass by 0.6 to 1.2 V, depending on the layer, so only the mean of many is a prediction. A state's shares are as the DFT code divides it among the atoms, and another division would give other shares.", "zero_of_the_shifts": "The blank only adds HfO₂ to HfO₂, which should shift nothing, yet its vacuum step lies 0.26 ± 0.05 V from that of the stack with no layer, for an unknown cause. So the zero of these shifts is unsure by about that much, and those from the blank were mostly more negative than the measured ones.", "threshold_shift_of_all_cells_V": {"mean": -0.414, "standard_error": 0.083, "cells": 127, "mean_from_the_stack_with_no_layer": -0.152}, "r2SCAN": {"vacuum_step_hafnia_less_silica_eV": -0.665, "slab_gap_eV": 3.761, "highest_filled_state_shares": {"O": 0.93, "Si": 0.0, "Hf": 0.01, "Mg": 0.06, "La": 0.0}, "lowest_empty_state_shares": {"O": 0.41, "Si": 0.0, "Hf": 0.58, "Mg": 0.0, "La": 0.0}, "threshold_shift_V": -0.73, "largest_force_left_eV_per_angstrom": 0.074, "dopants": {"La": {"effective_coordination_number": 5.58, "oxygen_bond_angstrom": 2.425, "share_of_its_oxygens_on_Si": 0.54, "share_of_its_oxygens_on_Hf": 0.46}, "Mg": {"effective_coordination_number": 3.87, "oxygen_bond_angstrom": 1.969, "share_of_its_oxygens_on_Si": 0.53, "share_of_its_oxygens_on_Hf": 0.47}}, "Si_O_Si_bridges": 42, "oxygens_on_one_Si": 12, "O_O_bonds": 0}, "structure_from_the_learned_potentials": {"cell_angstrom": [10.5, 10.5, 28.0], "elements": "O O Si O Si O O O O O Si Si O O O O O O O Si O O Si O O O O O Si O O O O Si O Si O Si O O Si O O O Si O O O Si O Si Si Si Si Si O O O O O O O O O Si Si Si Si O Si O Si O O O Hf O O O O O O O Hf Hf O O O O O Hf Hf O O O O O O Hf Hf O O Hf O Hf O O Hf Hf O Hf Hf O O Hf O Hf O O Hf O O O O O O Hf O Hf O O Hf O O O Hf O Hf Hf O O Hf Hf O O Mg Mg O O O La O O O O Mg O Mg Mg La Mg", "tags": "11101100100001111100010011001010101110101001101101000000001100000111111121221212111222211121221111211111122112211222122221212222112211121122211211111111111111111", "positions_angstrom": [[2.632, 5.123, 12.113], [10.274, 3.94, 9.084], [2.107, 0.547, 9.243], [2.556, 7.418, 8.486], [1.531, 0.788, 15.044], [7.178, 1.532, 15.55], [2.048, 0.667, 7.659], [3.734, 3.728, 5.726], [1.705, 9.543, 9.614], [0.396, 8.59, 7.442], [4.088, 7.032, 8.136], [5.14, 9.681, 6.607], [4.251, 5.845, 7.048], [7.565, 4.141, 15.048], [3.835, 3.243, 10.731], [7.014, 5.077, 12.256], [0.177, 7.53, 9.873], [9.349, 5.748, 11.286], [7.866, 5.01, 7.337], [4.957, 4.532, 6.41], [5.914, 10.472, 7.808], [8.071, 0.078, 9.273], [1.022, 4.642, 8.299], [4.654, 8.32, 7.346], [6.185, 1.775, 10.211], [6.139, 8.985, 9.866], [7.579, 8.41, 7.637], [7.849, 2.363, 8.076], [10.472, 2.742, 10.176], [9.134, 9.117, 5.565], [0.979, 3.473, 11.294], [1.551, 3.405, 7.388], [7.359, 4.238, 9.734], [1.189, 8.236, 8.79], [6.984, 9.672, 14.363], [9.988, 7.368, 11.387], [4.521, 1.181, 12.217], [7.139, 3.821, 8.156], [5.583, 7.587, 11.997], [9.204, 5.132, 5.194], [2.478, 4.147, 10.857], [6.347, 9.361, 5.531], [3.873, 10.435, 5.934], [2.169, 4.902, 9.43], [4.605, 1.769, 10.7], [7.524, 7.031, 5.45], [7.297, 6.734, 10.146], [0.942, 1.526, 9.774], [2.306, 0.413, 6.076], [3.607, 0.884, 9.771], [7.704, 5.474, 5.788], [7.001, 9.549, 8.632], [0.225, 5.644, 5.581], [2.143, 3.384, 5.846], [7.676, 8.526, 6.012], [5.615, 3.677, 7.627], [6.231, 4.824, 5.382], [2.024, 1.841, 5.342], [4.781, 6.719, 9.558], [8.986, 2.177, 10.529], [0.423, 7.21, 5.125], [0.58, 5.734, 7.175], [1.295, 9.807, 5.41], [1.266, 4.502, 5.017], [0.193, 8.676, 5.85], [5.915, 7.505, 10.431], [7.763, 5.361, 10.867], [7.734, 1.639, 9.575], [8.876, 8.396, 11.896], [6.266, 0.173, 15.365], [4.759, 0.586, 14.862], [4.154, 1.62, 13.74], [9.209, 6.834, 21.149], [9.999, 4.379, 13.952], [7.46, 9.587, 22.922], [5.712, 8.298, 22.542], [2.802, 8.555, 17.024], [2.214, 4.314, 20.959], [7.627, 5.515, 19.363], [3.963, 1.904, 22.981], [9.171, 5.386, 17.274], [5.59, 2.358, 17.354], [4.703, 5.269, 15.422], [9.216, 3.056, 22.547], [0.461, 0.47, 21.448], [5.717, 4.306, 20.962], [0.465, 1.904, 22.976], [1.15, 9.834, 14.499], [0.497, 0.22, 19.207], [2.117, 0.875, 16.653], [9.21, 8.299, 22.541], [9.153, 9.234, 18.842], [3.957, 9.588, 22.917], [7.461, 7.147, 22.969], [0.653, 3.066, 18.599], [9.079, 2.644, 17.254], [3.964, 0.121, 19.084], [8.953, 7.898, 17.216], [7.461, 5.715, 21.442], [7.447, 1.42, 17.708], [7.364, 8.123, 19.084], [3.958, 8.092, 19.379], [5.572, 9.09, 18.804], [9.151, 0.064, 17.305], [2.397, 9.145, 18.855], [3.958, 7.149, 22.968], [3.961, 4.344, 22.914], [2.25, 4.458, 18.863], [0.272, 1.415, 17.554], [0.457, 9.59, 22.913], [3.96, 5.718, 21.442], [7.371, 6.586, 17.684], [6.182, 4.868, 17.393], [7.465, 1.902, 22.983], [3.962, 0.47, 21.454], [0.463, 4.345, 22.91], [3.773, 6.9, 16.397], [5.715, 9.557, 20.964], [2.212, 6.837, 21.144], [5.716, 3.053, 22.549], [2.214, 1.585, 21.16], [7.446, 0.153, 19.302], [5.711, 6.831, 21.152], [5.572, 7.539, 17.258], [2.209, 9.56, 20.959], [9.214, 4.31, 20.959], [2.214, 3.056, 22.545], [5.714, 1.581, 21.167], [5.887, 3.642, 15.698], [7.404, 2.923, 19.117], [9.212, 1.585, 21.163], [7.463, 0.468, 21.455], [0.392, 5.481, 19.29], [0.502, 8.19, 18.722], [3.56, 2.996, 18.541], [2.21, 8.301, 22.538], [3.433, 7.299, 14.494], [5.472, 3.85, 18.922], [0.46, 5.72, 21.437], [7.466, 4.343, 22.917], [9.205, 9.56, 20.962], [9.18, 4.092, 18.829], [0.27, 6.686, 17.339], [0.462, 7.149, 22.964], [2.202, 5.754, 17.259], [7.185, 8.283, 12.946], [0.622, 5.103, 12.666], [0.493, 7.321, 15.526], [4.046, 5.334, 19.359], [7.98, 7.183, 14.369], [4.67, 5.66, 13.166], [2.556, 1.579, 14.049], [0.159, 1.618, 15.394], [4.784, 3.075, 14.021], [0.63, 7.146, 12.535], [9.275, 3.108, 15.18], [6.082, 10.249, 16.983], [1.666, 7.975, 14.073], [8.353, 5.384, 13.792], [9.278, 8.866, 15.023], [3.873, 1.334, 17.555]]}, "structure_after_r2SCAN": {"cell_angstrom": [10.5, 10.5, 28.0], "elements": "O O Si O Si O O O O O Si Si O O O O O O O Si O O Si O O O O O Si O O O O Si O Si O Si O O Si O O O Si O O O Si O Si Si Si Si Si O O O O O O O O O Si Si Si Si O Si O Si O O O Hf O O O O O O O Hf Hf O O O O O Hf Hf O O O O O O Hf Hf O O Hf O Hf O O Hf Hf O Hf Hf O O Hf O Hf O O Hf O O O O O O Hf O Hf O O Hf O O O Hf O Hf Hf O O Hf Hf O O Mg Mg O O O La O O O O Mg O Mg Mg La Mg", "tags": "11101100100001111100010011001010101110101001101101000000001100000111111121221212111222211121221111211111122112211222122221212222112211121122211211111111111111111", "positions_angstrom": [[2.758, 5.012, 12.061], [10.284, 3.924, 9.078], [2.112, 0.519, 9.232], [2.556, 7.418, 8.486], [1.726, 0.566, 14.818], [7.365, 1.239, 15.352], [2.048, 0.667, 7.659], [3.734, 3.728, 5.726], [1.691, 9.531, 9.628], [0.396, 8.59, 7.442], [4.088, 7.032, 8.136], [5.14, 9.681, 6.607], [4.251, 5.845, 7.048], [7.74, 3.782, 14.806], [3.883, 3.141, 10.669], [7.16, 5.049, 12.217], [0.185, 7.491, 9.836], [9.442, 5.663, 11.19], [7.866, 5.01, 7.337], [4.957, 4.532, 6.41], [5.914, 10.472, 7.808], [8.102, 0.06, 9.252], [1.022, 4.642, 8.299], [4.654, 8.32, 7.346], [6.224, 1.756, 10.141], [6.153, 8.965, 9.865], [7.579, 8.41, 7.637], [7.849, 2.363, 8.076], [10.502, 2.724, 10.165], [9.134, 9.117, 5.565], [1.045, 3.425, 11.26], [1.551, 3.405, 7.388], [7.362, 4.231, 9.721], [1.189, 8.236, 8.79], [7.16, 9.401, 14.198], [10.105, 7.232, 11.369], [4.631, 0.95, 12.048], [7.139, 3.821, 8.156], [5.633, 7.456, 11.97], [9.204, 5.132, 5.194], [2.537, 4.067, 10.799], [6.347, 9.361, 5.531], [3.873, 10.435, 5.934], [2.202, 4.874, 9.407], [4.652, 1.67, 10.6], [7.524, 7.031, 5.45], [7.366, 6.735, 10.119], [0.952, 1.5, 9.754], [2.306, 0.413, 6.076], [3.639, 0.816, 9.674], [7.704, 5.474, 5.788], [7.001, 9.549, 8.632], [0.225, 5.644, 5.581], [2.143, 3.384, 5.846], [7.676, 8.526, 6.012], [5.615, 3.677, 7.627], [6.231, 4.824, 5.382], [2.024, 1.841, 5.342], [4.829, 6.691, 9.522], [9.012, 2.164, 10.516], [0.423, 7.21, 5.125], [0.58, 5.734, 7.175], [1.295, 9.807, 5.41], [1.266, 4.502, 5.017], [0.193, 8.676, 5.85], [5.957, 7.47, 10.41], [7.854, 5.352, 10.808], [7.773, 1.62, 9.552], [9.008, 8.193, 12.046], [6.441, -0.101, 15.183], [4.936, 0.356, 14.682], [4.324, 1.394, 13.57], [9.455, 6.479, 20.89], [10.206, 4.212, 13.907], [7.705, 9.232, 22.664], [5.958, 7.943, 22.284], [3.048, 8.309, 16.758], [2.46, 3.959, 20.7], [7.881, 5.208, 19.084], [4.209, 1.549, 22.723], [9.42, 5.044, 16.986], [5.811, 2.03, 17.155], [4.878, 4.946, 15.28], [9.462, 2.7, 22.288], [0.707, 0.115, 21.19], [5.963, 3.951, 20.704], [0.711, 1.549, 22.717], [1.38, 9.623, 14.237], [0.722, -0.112, 18.951], [2.324, 0.61, 16.406], [9.456, 7.944, 22.283], [9.396, 8.906, 18.586], [4.202, 9.233, 22.658], [7.706, 6.792, 22.711], [0.884, 2.748, 18.349], [9.295, 2.32, 17.043], [4.198, -0.22, 18.854], [9.231, 7.582, 16.985], [7.707, 5.36, 21.184], [7.675, 1.103, 17.501], [7.602, 7.794, 18.799], [4.181, 7.722, 19.082], [5.802, 8.737, 18.555], [9.388, -0.262, 17.038], [2.627, 8.81, 18.607], [4.204, 6.794, 22.71], [4.207, 3.989, 22.656], [2.478, 4.13, 18.61], [0.494, 1.103, 17.323], [0.703, 9.235, 22.655], [4.206, 5.362, 21.184], [7.625, 6.281, 17.367], [6.448, 4.536, 17.15], [7.711, 1.547, 22.725], [4.208, 0.115, 21.196], [0.709, 3.99, 22.652], [4.002, 6.601, 16.23], [5.961, 9.202, 20.706], [2.458, 6.482, 20.886], [5.962, 2.698, 22.291], [2.46, 1.23, 20.902], [7.709, -0.185, 19.059], [5.957, 6.476, 20.894], [5.816, 7.223, 17.004], [2.455, 9.205, 20.7], [9.459, 3.954, 20.701], [2.46, 2.701, 22.286], [5.96, 1.226, 20.909], [6.089, 3.308, 15.505], [7.631, 2.596, 18.894], [9.458, 1.23, 20.904], [7.709, 0.112, 21.197], [0.616, 5.153, 19.031], [0.759, 7.853, 18.478], [3.774, 2.677, 18.273], [2.456, 7.946, 22.28], [3.682, 7.02, 14.332], [5.705, 3.533, 18.674], [0.706, 5.364, 21.178], [7.712, 3.988, 22.659], [9.451, 9.205, 20.704], [9.401, 3.789, 18.579], [0.499, 6.362, 17.088], [0.708, 6.794, 22.706], [2.422, 5.449, 17.022], [7.26, 7.915, 12.978], [0.858, 5.013, 12.733], [0.754, 7.064, 15.294], [4.284, 5.005, 19.096], [8.061, 6.865, 14.472], [4.837, 5.391, 13.055], [2.729, 1.409, 13.853], [0.344, 1.36, 15.16], [4.982, 2.836, 13.805], [0.811, 6.999, 12.434], [9.486, 2.85, 15.025], [6.264, 9.95, 16.78], [1.967, 7.798, 13.921], [8.533, 5.147, 13.735], [9.517, 8.588, 14.78], [4.093, 0.997, 17.33]]}, "run_times": ["melt and quench of 2 cells with the learned potential PET-MAD, 64 runs (161 atoms): 1,964 to 5,217 s each on 4 vCPUs (AMD EPYC, Intel Xeon).", "r²SCAN relaxation, 127 runs (161 atoms): 102 to 968 s each on 16 vCPUs (AMD EPYC, Intel Xeon).", "HSE06 single point, 4 runs (161 atoms): 380 to 702 s each on 16 vCPUs (AMD EPYC, Intel Xeon)."]}